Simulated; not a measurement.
{"series": "On LiF(100), AlL₃ hands one L to one Li atom, and leaves with one of the surface's halogen atoms", "what_changes": "the ligand L", "about": "These values are gathered from the members' own records, and the series may have further members that aren't given here. A pair of members is compared in the methods that have both. The methods disagree on it if two put it in opposite orders, each by more than any stated margin, and it's otherwise too close to tell if one is within that margin. Signs are counted likewise. A percentage is null where the mean size is within the margin. Agreement between methods doesn't show that they're right.", "quantities": [{"quantity": "the barrier from the lowest earlier minimum on the surface to the saddle, in eV", "methods_and_checks": ["A model of a step in thermal atomic layer etching. Materials and reagents are varied systematically, so this pair needn't be a known or workable etch. A star marks what is bound to the surface. Each gas is the one written molecule, though some would condense or form dimers, as those of Al and Ga do strongly. Plane-wave PAW DFT on slabs in the DFT code, with no zero-point terms. A learned potential proposed the structures, r²SCAN+rVV10 converged them, and any other method is a single point on those. This sort missed our check against the temperatures at which chlorosilanes begin to exchange Cl for F on fluoride powders, which tests only an order. Over 14 cases, the path's highest point over the free reagent in r²SCAN+rVV10 put 16 of 22 like pairs (73%) in the measured order, where the mark was 75% and chance gives 50%. No other reagent or sort of surface was tested. Si(CH₃)₄, which doesn't react, lay above SiCl₄ on 5 of the 5 fluorides that have both values, where the mark was 5 of 6. No single step's measured barrier was found. RPBE has no dispersion term, so can put a state that dispersion binds, as it does a large adsorbed molecule, far too high. The methods' agreement is therefore also counted without it. A search with twice the effort and another seed led DFT to a highest saddle or a product over 0.1 eV lower in 8 of 28 repeated cases (by up to 1.19 eV), and to another sort of outcome in 3. On bare oxides alone, it found a lower one in 4 of 7. "], "members": [{"member": "CH₃", "note": "F* + Al(CH₃)₃ → CH₃* + AlF(CH₃)₂. Al goes to a bridging F that isn't bonded to that Li atom. Once the gas had left, the ligand moved to another atom. The path rises with no saddle."}, {"member": "Cl", "note": "F* + AlCl₃ → Cl* + AlFCl₂. Al goes to a bridging F of the same Li atom. The Al–F bond is already made at the path's start, and its forming may have a barrier. In r²SCAN+rVV10 this path's own products lie 1.0 eV above the saddle.", "r²SCAN+rVV10": 0.94, "HSE06-D3(BJ)": 0.88, "rev-vdW-DF2": 0.92, "RPBE": 1.02, "ωB97M-V": 0.91}, {"member": "C₂H₅", "note": "F* + Al(C₂H₅)₃ → C₂H₅* + AlF(C₂H₅)₂. Al goes to a bridging F of the same Li atom. The Al–F bond is already made at the path's start, and its forming may have a barrier. In r²SCAN+rVV10 this path's own products lie 0.5 eV above the saddle. Only a part of the step has a saddle."}, {"member": "NMe₂", "note": "F* + Al(NMe₂)₃ → NMe₂* + AlF(NMe₂)₂. NMe₂ is dimethylamide. Al goes to a bridging F of the same Li atom. The path also pulls the metal atom from its site. The Al–F bond is already made at the path's start, and its forming may have a barrier. In r²SCAN+rVV10 this path's own products lie 1.7 eV above the saddle. A second try's path, which wasn't taken, has its top 0.1 eV lower in r²SCAN+rVV10, so there may be an easier way. Its own record lists a doubt. Its saddle is very loose, or another motion's.", "r²SCAN+rVV10": 2.54, "HSE06-D3(BJ)": 2.49, "rev-vdW-DF2": 2.4, "RPBE": 2.17, "ωB97M-V": 2.58}], "agreement": {"margin": 0.03, "all methods but RPBE": {"on_each_member's_sign": {"agree": 2, "disagree": 0}, "on_each_pair's_order": {"agree": 1, "disagree": 0}}, "all methods": {"on_each_member's_sign": {"agree": 2, "disagree": 0}, "on_each_pair's_order": {"agree": 1, "disagree": 0}}, "HSE06-D3(BJ) against r²SCAN+rVV10": {"on_each_member's_sign": {"agree": 2, "disagree": 0}, "on_each_pair's_order": {"agree": 1, "disagree": 0}, "mean_difference": -0.055, "mean_absolute_difference_as_percent_of_the_mean_size": 3.2, "mean_absolute_difference_in_changes_between_members_as_percent_of_their_mean_size": 0.6}, "rev-vdW-DF2 against r²SCAN+rVV10": {"on_each_member's_sign": {"agree": 2, "disagree": 0}, "on_each_pair's_order": {"agree": 1, "disagree": 0}, "mean_difference": -0.08, "mean_absolute_difference_as_percent_of_the_mean_size": 4.6, "mean_absolute_difference_in_changes_between_members_as_percent_of_their_mean_size": 7.5}, "ωB97M-V against r²SCAN+rVV10": {"on_each_member's_sign": {"agree": 2, "disagree": 0}, "on_each_pair's_order": {"agree": 1, "disagree": 0}, "mean_difference": 0.005, "mean_absolute_difference_as_percent_of_the_mean_size": 2.0, "mean_absolute_difference_in_changes_between_members_as_percent_of_their_mean_size": 4.4}, "RPBE against r²SCAN+rVV10": {"on_each_member's_sign": {"agree": 2, "disagree": 0}, "on_each_pair's_order": {"agree": 1, "disagree": 0}, "mean_difference": -0.145, "mean_absolute_difference_as_percent_of_the_mean_size": 12.9, "mean_absolute_difference_in_changes_between_members_as_percent_of_their_mean_size": 28.1}}}, {"quantity": "the largest rise on the whole way from the reactants to the products, any desorption included, in eV", "methods_and_checks": ["A model of a step in thermal atomic layer etching. Materials and reagents are varied systematically, so this pair needn't be a known or workable etch. A star marks what is bound to the surface. Each gas is the one written molecule, though some would condense or form dimers, as those of Al and Ga do strongly. Plane-wave PAW DFT on slabs in the DFT code, with no zero-point terms. A learned potential proposed the structures, r²SCAN+rVV10 converged them, and any other method is a single point on those. This sort missed our check against the temperatures at which chlorosilanes begin to exchange Cl for F on fluoride powders, which tests only an order. Over 14 cases, the path's highest point over the free reagent in r²SCAN+rVV10 put 16 of 22 like pairs (73%) in the measured order, where the mark was 75% and chance gives 50%. No other reagent or sort of surface was tested. Si(CH₃)₄, which doesn't react, lay above SiCl₄ on 5 of the 5 fluorides that have both values, where the mark was 5 of 6. No single step's measured barrier was found. RPBE has no dispersion term, so can put a state that dispersion binds, as it does a large adsorbed molecule, far too high. The methods' agreement is therefore also counted without it. A search with twice the effort and another seed led DFT to a highest saddle or a product over 0.1 eV lower in 8 of 28 repeated cases (by up to 1.19 eV), and to another sort of outcome in 3. On bare oxides alone, it found a lower one in 4 of 7. "], "members": [{"member": "CH₃", "note": "F* + Al(CH₃)₃ → CH₃* + AlF(CH₃)₂. Al goes to a bridging F that isn't bonded to that Li atom. Once the gas had left, the ligand moved to another atom. The path was followed only to where the leaving halogen is still bonded to the surface, so a saddle may follow, and the rise may be larger. No saddle was found on its path. Its own record lists a doubt.", "r²SCAN+rVV10": 2.71, "HSE06-D3(BJ)": 2.83, "rev-vdW-DF2": 2.44, "RPBE": 1.73, "ωB97M-V": 2.6}, {"member": "Cl", "note": "F* + AlCl₃ → Cl* + AlFCl₂. Al goes to a bridging F of the same Li atom. The Al–F bond is already made at the path's start, and its forming may have a barrier. In r²SCAN+rVV10 this path's own products lie 1.0 eV above the saddle.", "r²SCAN+rVV10": 1.94, "HSE06-D3(BJ)": 2.07, "rev-vdW-DF2": 1.72, "RPBE": 1.17, "ωB97M-V": 1.85}, {"member": "C₂H₅", "note": "F* + Al(C₂H₅)₃ → C₂H₅* + AlF(C₂H₅)₂. Al goes to a bridging F of the same Li atom. The Al–F bond is already made at the path's start, and its forming may have a barrier. In r²SCAN+rVV10 this path's own products lie 0.5 eV above the saddle. Only a part of the step has a saddle, so this path may rise further. Its own record lists a doubt.", "r²SCAN+rVV10": 2.83, "HSE06-D3(BJ)": 3.01, "rev-vdW-DF2": 2.59, "RPBE": 2.09, "ωB97M-V": 2.76}, {"member": "NMe₂", "note": "F* + Al(NMe₂)₃ → NMe₂* + AlF(NMe₂)₂. NMe₂ is dimethylamide. Al goes to a bridging F of the same Li atom. The path also pulls the metal atom from its site. The Al–F bond is already made at the path's start, and its forming may have a barrier. In r²SCAN+rVV10 this path's own products lie 1.7 eV above the saddle. A second try's path, which wasn't taken, has its top 0.1 eV lower in r²SCAN+rVV10, so there may be an easier way. Its path ends far above the lowest product."}], "agreement": {"margin": 0.03, "all methods but RPBE": {"on_each_member's_sign": {"agree": 3, "disagree": 0}, "on_each_pair's_order": {"agree": 3, "disagree": 0}}, "all methods": {"on_each_member's_sign": {"agree": 3, "disagree": 0}, "on_each_pair's_order": {"agree": 3, "disagree": 0}}, "HSE06-D3(BJ) against r²SCAN+rVV10": {"on_each_member's_sign": {"agree": 3, "disagree": 0}, "on_each_pair's_order": {"agree": 3, "disagree": 0}, "mean_difference": 0.143, "mean_absolute_difference_as_percent_of_the_mean_size": 5.7, "mean_absolute_difference_in_changes_between_members_as_percent_of_their_mean_size": 6.7}, "rev-vdW-DF2 against r²SCAN+rVV10": {"on_each_member's_sign": {"agree": 3, "disagree": 0}, "on_each_pair's_order": {"agree": 3, "disagree": 0}, "mean_difference": -0.243, "mean_absolute_difference_as_percent_of_the_mean_size": 9.8, "mean_absolute_difference_in_changes_between_members_as_percent_of_their_mean_size": 5.6}, "ωB97M-V against r²SCAN+rVV10": {"on_each_member's_sign": {"agree": 3, "disagree": 0}, "on_each_pair's_order": {"agree": 3, "disagree": 0}, "mean_difference": -0.09, "mean_absolute_difference_as_percent_of_the_mean_size": 3.6, "mean_absolute_difference_in_changes_between_members_as_percent_of_their_mean_size": 4.5}, "RPBE against r²SCAN+rVV10": {"on_each_member's_sign": {"agree": 3, "disagree": 0}, "on_each_pair's_order": {"agree": 3, "disagree": 0}, "mean_difference": -0.83, "mean_absolute_difference_as_percent_of_the_mean_size": 33.3, "mean_absolute_difference_in_changes_between_members_as_percent_of_their_mean_size": 27.0}}}, {"quantity": "the saddle's energy from the gas, in eV", "methods_and_checks": ["A model of a step in thermal atomic layer etching. Materials and reagents are varied systematically, so this pair needn't be a known or workable etch. A star marks what is bound to the surface. Each gas is the one written molecule, though some would condense or form dimers, as those of Al and Ga do strongly. Plane-wave PAW DFT on slabs in the DFT code, with no zero-point terms. A learned potential proposed the structures, r²SCAN+rVV10 converged them, and any other method is a single point on those. This sort missed our check against the temperatures at which chlorosilanes begin to exchange Cl for F on fluoride powders, which tests only an order. Over 14 cases, the path's highest point over the free reagent in r²SCAN+rVV10 put 16 of 22 like pairs (73%) in the measured order, where the mark was 75% and chance gives 50%. No other reagent or sort of surface was tested. Si(CH₃)₄, which doesn't react, lay above SiCl₄ on 5 of the 5 fluorides that have both values, where the mark was 5 of 6. No single step's measured barrier was found. RPBE has no dispersion term, so can put a state that dispersion binds, as it does a large adsorbed molecule, far too high. The methods' agreement is therefore also counted without it. A search with twice the effort and another seed led DFT to a highest saddle or a product over 0.1 eV lower in 8 of 28 repeated cases (by up to 1.19 eV), and to another sort of outcome in 3. On bare oxides alone, it found a lower one in 4 of 7. "], "members": [{"member": "CH₃", "note": "F* + Al(CH₃)₃ → CH₃* + AlF(CH₃)₂. Al goes to a bridging F that isn't bonded to that Li atom. Once the gas had left, the ligand moved to another atom. The path rises with no saddle."}, {"member": "Cl", "note": "F* + AlCl₃ → Cl* + AlFCl₂. Al goes to a bridging F of the same Li atom. The Al–F bond is already made at the path's start, and its forming may have a barrier. In r²SCAN+rVV10 this path's own products lie 1.0 eV above the saddle.", "r²SCAN+rVV10": -0.94, "HSE06-D3(BJ)": -1.24, "rev-vdW-DF2": -0.68, "RPBE": 0.08, "ωB97M-V": -0.91}, {"member": "C₂H₅", "note": "F* + Al(C₂H₅)₃ → C₂H₅* + AlF(C₂H₅)₂. Al goes to a bridging F of the same Li atom. The Al–F bond is already made at the path's start, and its forming may have a barrier. In r²SCAN+rVV10 this path's own products lie 0.5 eV above the saddle. Only a part of the step has a saddle."}, {"member": "NMe₂", "note": "F* + Al(NMe₂)₃ → NMe₂* + AlF(NMe₂)₂. NMe₂ is dimethylamide. Al goes to a bridging F of the same Li atom. The path also pulls the metal atom from its site. The Al–F bond is already made at the path's start, and its forming may have a barrier. In r²SCAN+rVV10 this path's own products lie 1.7 eV above the saddle. A second try's path, which wasn't taken, has its top 0.1 eV lower in r²SCAN+rVV10, so there may be an easier way. Its own record lists a doubt. Its saddle is very loose, or another motion's.", "r²SCAN+rVV10": 1.09, "HSE06-D3(BJ)": 0.7, "rev-vdW-DF2": 1.26, "RPBE": 2.37, "ωB97M-V": 1.16}], "agreement": {"margin": 0.03, "all methods but RPBE": {"on_each_member's_sign": {"agree": 2, "disagree": 0}, "on_each_pair's_order": {"agree": 1, "disagree": 0}}, "all methods": {"on_each_member's_sign": {"agree": 1, "disagree": 1}, "on_each_pair's_order": {"agree": 1, "disagree": 0}}, "HSE06-D3(BJ) against r²SCAN+rVV10": {"on_each_member's_sign": {"agree": 2, "disagree": 0}, "on_each_pair's_order": {"agree": 1, "disagree": 0}, "mean_difference": -0.345, "mean_absolute_difference_as_percent_of_the_mean_size": 34.0, "mean_absolute_difference_in_changes_between_members_as_percent_of_their_mean_size": 4.4}, "rev-vdW-DF2 against r²SCAN+rVV10": {"on_each_member's_sign": {"agree": 2, "disagree": 0}, "on_each_pair's_order": {"agree": 1, "disagree": 0}, "mean_difference": 0.215, "mean_absolute_difference_as_percent_of_the_mean_size": 21.2, "mean_absolute_difference_in_changes_between_members_as_percent_of_their_mean_size": 4.4}, "ωB97M-V against r²SCAN+rVV10": {"on_each_member's_sign": {"agree": 2, "disagree": 0}, "on_each_pair's_order": {"agree": 1, "disagree": 0}, "mean_difference": 0.05, "mean_absolute_difference_as_percent_of_the_mean_size": 4.9, "mean_absolute_difference_in_changes_between_members_as_percent_of_their_mean_size": 2.0}, "RPBE against r²SCAN+rVV10": {"on_each_member's_sign": {"agree": 1, "disagree": 1}, "on_each_pair's_order": {"agree": 1, "disagree": 0}, "mean_difference": 1.15, "mean_absolute_difference_as_percent_of_the_mean_size": 113.3, "mean_absolute_difference_in_changes_between_members_as_percent_of_their_mean_size": 12.8}}}, {"quantity": "the adsorption energy, in eV", "methods_and_checks": ["A model of a step in thermal atomic layer etching. Materials and reagents are varied systematically, so this pair needn't be a known or workable etch. A star marks what is bound to the surface. Each gas is the one written molecule, though some would condense or form dimers, as those of Al and Ga do strongly. Plane-wave PAW DFT on slabs in the DFT code, with no zero-point terms. A learned potential proposed the structures, r²SCAN+rVV10 converged them, and any other method is a single point on those. This sort missed our check against the temperatures at which chlorosilanes begin to exchange Cl for F on fluoride powders, which tests only an order. Over 14 cases, the path's highest point over the free reagent in r²SCAN+rVV10 put 16 of 22 like pairs (73%) in the measured order, where the mark was 75% and chance gives 50%. No other reagent or sort of surface was tested. Si(CH₃)₄, which doesn't react, lay above SiCl₄ on 5 of the 5 fluorides that have both values, where the mark was 5 of 6. No single step's measured barrier was found. RPBE has no dispersion term, so can put a state that dispersion binds, as it does a large adsorbed molecule, far too high. The methods' agreement is therefore also counted without it. A search with twice the effort and another seed led DFT to a highest saddle or a product over 0.1 eV lower in 8 of 28 repeated cases (by up to 1.19 eV), and to another sort of outcome in 3. On bare oxides alone, it found a lower one in 4 of 7. "], "members": [{"member": "CH₃", "note": "F* + Al(CH₃)₃ → CH₃* + AlF(CH₃)₂. The gas is bound as an adduct, by its Al to the surface's F. Once the gas had left, the ligand moved to another atom. Its own record lists a doubt.", "r²SCAN+rVV10": -1.23, "HSE06-D3(BJ)": -1.41, "rev-vdW-DF2": -0.97, "RPBE": -0.18, "ωB97M-V": -1.15}, {"member": "Cl", "note": "F* + AlCl₃ → Cl* + AlFCl₂. The gas is bound as an adduct, by its Al to the surface's F.", "r²SCAN+rVV10": -1.88, "HSE06-D3(BJ)": -2.12, "rev-vdW-DF2": -1.6, "RPBE": -0.93, "ωB97M-V": -1.82}, {"member": "C₂H₅", "note": "F* + Al(C₂H₅)₃ → C₂H₅* + AlF(C₂H₅)₂. The gas is bound as an adduct, by its Al to the surface's F. Its own record lists a doubt.", "r²SCAN+rVV10": -1.24, "HSE06-D3(BJ)": -1.51, "rev-vdW-DF2": -0.98, "RPBE": 0.06, "ωB97M-V": -1.18}, {"member": "NMe₂", "note": "F* + Al(NMe₂)₃ → NMe₂* + AlF(NMe₂)₂. NMe₂ is dimethylamide. The gas is bound as an adduct, by its Al to the surface's F. Its own record lists a doubt.", "r²SCAN+rVV10": -1.45, "HSE06-D3(BJ)": -1.79, "rev-vdW-DF2": -1.14, "RPBE": 0.2, "ωB97M-V": -1.42}], "agreement": {"margin": 0.03, "all methods but RPBE": {"on_each_member's_sign": {"agree": 4, "disagree": 0}, "on_each_pair's_order": {"agree": 5, "disagree": 0, "too_close_to_tell": 1}}, "all methods": {"on_each_member's_sign": {"agree": 2, "disagree": 2}, "on_each_pair's_order": {"agree": 3, "disagree": 3}}, "HSE06-D3(BJ) against r²SCAN+rVV10": {"on_each_member's_sign": {"agree": 4, "disagree": 0}, "on_each_pair's_order": {"agree": 5, "disagree": 0, "too_close_to_tell": 1}, "mean_difference": -0.258, "mean_absolute_difference_as_percent_of_the_mean_size": 17.8, "mean_absolute_difference_in_changes_between_members_as_percent_of_their_mean_size": 23.6}, "rev-vdW-DF2 against r²SCAN+rVV10": {"on_each_member's_sign": {"agree": 4, "disagree": 0}, "on_each_pair's_order": {"agree": 5, "disagree": 0, "too_close_to_tell": 1}, "mean_difference": 0.277, "mean_absolute_difference_as_percent_of_the_mean_size": 19.1, "mean_absolute_difference_in_changes_between_members_as_percent_of_their_mean_size": 7.9}, "ωB97M-V against r²SCAN+rVV10": {"on_each_member's_sign": {"agree": 4, "disagree": 0}, "on_each_pair's_order": {"agree": 5, "disagree": 0, "too_close_to_tell": 1}, "mean_difference": 0.0575, "mean_absolute_difference_as_percent_of_the_mean_size": 4.0, "mean_absolute_difference_in_changes_between_members_as_percent_of_their_mean_size": 6.9}, "RPBE against r²SCAN+rVV10": {"on_each_member's_sign": {"agree": 2, "disagree": 2}, "on_each_pair's_order": {"agree": 3, "disagree": 2, "too_close_to_tell": 1}, "mean_difference": 1.24, "mean_absolute_difference_as_percent_of_the_mean_size": 85.3, "mean_absolute_difference_in_changes_between_members_as_percent_of_their_mean_size": 108.8}}}, {"quantity": "the reaction energy, in eV", "methods_and_checks": ["A model of a step in thermal atomic layer etching. Materials and reagents are varied systematically, so this pair needn't be a known or workable etch. A star marks what is bound to the surface. Each gas is the one written molecule, though some would condense or form dimers, as those of Al and Ga do strongly. Plane-wave PAW DFT on slabs in the DFT code, with no zero-point terms. A learned potential proposed the structures, r²SCAN+rVV10 converged them, and any other method is a single point on those. This sort missed our check against the temperatures at which chlorosilanes begin to exchange Cl for F on fluoride powders, which tests only an order. Over 14 cases, the path's highest point over the free reagent in r²SCAN+rVV10 put 16 of 22 like pairs (73%) in the measured order, where the mark was 75% and chance gives 50%. No other reagent or sort of surface was tested. Si(CH₃)₄, which doesn't react, lay above SiCl₄ on 5 of the 5 fluorides that have both values, where the mark was 5 of 6. No single step's measured barrier was found. RPBE has no dispersion term, so can put a state that dispersion binds, as it does a large adsorbed molecule, far too high. The methods' agreement is therefore also counted without it. A search with twice the effort and another seed led DFT to a highest saddle or a product over 0.1 eV lower in 8 of 28 repeated cases (by up to 1.19 eV), and to another sort of outcome in 3. On bare oxides alone, it found a lower one in 4 of 7. "], "members": [{"member": "CH₃", "note": "F* + Al(CH₃)₃ → CH₃* + AlF(CH₃)₂. Once the gas had left, the ligand moved to another atom. Its own record lists a doubt.", "r²SCAN+rVV10": 1.48, "HSE06-D3(BJ)": 1.42, "rev-vdW-DF2": 1.48, "RPBE": 1.55, "ωB97M-V": 1.45}, {"member": "Cl", "note": "F* + AlCl₃ → Cl* + AlFCl₂.", "r²SCAN+rVV10": 0.06, "HSE06-D3(BJ)": -0.06, "rev-vdW-DF2": 0.12, "RPBE": 0.24, "ωB97M-V": 0.03}, {"member": "C₂H₅", "note": "F* + Al(C₂H₅)₃ → C₂H₅* + AlF(C₂H₅)₂. Its own record lists a doubt.", "r²SCAN+rVV10": 1.6, "HSE06-D3(BJ)": 1.5, "rev-vdW-DF2": 1.61, "RPBE": 1.76, "ωB97M-V": 1.58}, {"member": "NMe₂", "note": "F* + Al(NMe₂)₃ → NMe₂* + AlF(NMe₂)₂. NMe₂ is dimethylamide. The surface after is in the lowest form that was found with the ligand on that atom, and not the path's own. Its own record lists a doubt.", "r²SCAN+rVV10": 1.82, "rev-vdW-DF2": 1.79, "RPBE": 1.87, "HSE06-D3(BJ)": 1.68, "ωB97M-V": 1.81}], "agreement": {"margin": 0.03, "all methods but RPBE": {"on_each_member's_sign": {"agree": 3, "disagree": 1}, "on_each_pair's_order": {"agree": 6, "disagree": 0}}, "all methods": {"on_each_member's_sign": {"agree": 3, "disagree": 1}, "on_each_pair's_order": {"agree": 6, "disagree": 0}}, "HSE06-D3(BJ) against r²SCAN+rVV10": {"on_each_member's_sign": {"agree": 3, "disagree": 1}, "on_each_pair's_order": {"agree": 6, "disagree": 0}, "mean_difference": -0.105, "mean_absolute_difference_as_percent_of_the_mean_size": 8.5, "mean_absolute_difference_in_changes_between_members_as_percent_of_their_mean_size": 4.8}, "rev-vdW-DF2 against r²SCAN+rVV10": {"on_each_member's_sign": {"agree": 4, "disagree": 0}, "on_each_pair's_order": {"agree": 6, "disagree": 0}, "mean_difference": 0.01, "mean_absolute_difference_as_percent_of_the_mean_size": 2.0, "mean_absolute_difference_in_changes_between_members_as_percent_of_their_mean_size": 5.2}, "ωB97M-V against r²SCAN+rVV10": {"on_each_member's_sign": {"agree": 3, "disagree": 0, "too_close_to_tell": 1}, "on_each_pair's_order": {"agree": 6, "disagree": 0}, "mean_difference": -0.0225, "mean_absolute_difference_as_percent_of_the_mean_size": 1.8, "mean_absolute_difference_in_changes_between_members_as_percent_of_their_mean_size": 1.3}, "RPBE against r²SCAN+rVV10": {"on_each_member's_sign": {"agree": 4, "disagree": 0}, "on_each_pair's_order": {"agree": 6, "disagree": 0}, "mean_difference": 0.115, "mean_absolute_difference_as_percent_of_the_mean_size": 9.3, "mean_absolute_difference_in_changes_between_members_as_percent_of_their_mean_size": 8.9}}}]}